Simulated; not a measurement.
{"formula": "Sr3Th3NpN8", "space_group": "R-3m", "property": "band gap", "method": {"name": "HSE06, without phonons or spin–orbit coupling", "program": "dft", "known_error": "We have no test on such magnets, and in our tests on four magnetic dioxides of actinides HSE06 missed the measured gap by 0.3 eV on average."}, "notes": ["Whether the gap is direct is judged in the zone of the magnetic cell, which is twice as large as the crystal's primitive cell and folds its bands.", "Spin–orbit coupling, which is left out, splits a partly filled f shell, and may change this gap markedly.", "The remaining notes are on the crystal's structure and ground state.", "A partly filled 5f shell has several states in r²SCAN, and a calculation can end in one that is up to 0.1 eV per atom above the lowest, with another gap and another ranking of the magnetic orders.", "The ground state's moments on neptunium are the spins alone, without the orbital moments that spin–orbit coupling brings. The real moments on neptunium, and their order, may be quite different, or they may vanish.", "r²SCAN puts the filled 5f levels of neptunium too high and the empty ones too low, so the real gap may be much wider than r²SCAN's.", "r²SCAN can choose the wrong magnetic order, or give one to a crystal that really has none."], "structure": {"cell": {"a": 7.303, "c": 18.104}, "sites": [["Sr", "9d", 0.5, 0, 0.5], ["Th", "9e", 0.5, 0, 0], ["Np", "3a", 0, 0, 0], ["N", "6c", 0, 0, 0.2626], ["N", "18h", 0.1492, 0.8508, 0.0619]], "relaxed_in": "r²SCAN", "starting_structure": "a calculated one from the Alexandria database"}, "values": {"band_gap_eV": 2.42, "gap_type": "direct", "least_direct_gap_eV": 2.42, "band_gap_with_spin_orbit_eV": null}, "ground_state": {"method": "r²SCAN", "program": "dft", "energy_above_hull_meV_per_atom": 27, "band_gap_eV": 1.52, "band_gap_with_spin_orbit_eV": 1.28, "magnetic_order": "antiferromagnetic"}, "notes_on_the_results": {"notes": ["HSE06 with spin–orbit coupling isn't set up here for magnets. The change that the coupling makes in r²SCAN would leave a gap of 2.19 eV, but what it does to this partly filled shell there needn't hold in HSE06."]}, "run_times": {"this_property": ["HSE06 single point with band energies (30 atoms, 18 k-points, bands at 7 k-points, spin-polarised): 24 min on 16 vCPUs (Intel Xeon).", "HSE06 single point with band energies (30 atoms, 18 k-points, bands at 7 k-points, spin-polarised): 16 min on 32 vCPUs (Intel Xeon).", "PBEsol+U single point, 2 runs (30 atoms, 4 k-points, spin-polarised): 26 to 27 s each on 4 vCPUs (Intel Xeon).", "PBEsol+U search for the lowest filling of the orbitals (30 atoms, 4 k-points, spin-polarised, light settings): 48 s on 4 vCPUs (Intel Xeon).", "Together these used 15 vCPU-hours."]}}